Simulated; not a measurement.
{"formula": "Hf3ZrPt12", "space_group": "P4/mmm", "property": "optical response and colour of a metal", "method": {"name": "r²SCAN", "program": "dft", "known_error": "In our tests on 21 metals, its reflectance near 633 nm missed the measured one by 4 percentage points in the median, but by 19 to 28 in copper, TiN and AuAl₂, and in an earlier test by 38 in VN."}, "notes": ["The spectrum is that of independent particles, without local fields or spin–orbit coupling. The free electrons' damping isn't calculated, but taken as 0.1 eV. The transitions between bands are smeared by 0.1 eV, and their lifetimes, which would smooth peaks and dips, are left out.", "A reflectance is a flat surface's at normal incidence, and the colour is that of its mirror reflection in daylight. They and ε are means over polarisations. The film is free-standing and has that mean ε, and the sunlight is AM1.5G. The sphere is far smaller than the wavelength, and a value for a range is a mean over photon energy. The dip is the lowest clear local minimum from 390 to 750 nm, and its place is only rough.", "The lowest plasmon is taken as the first energy at which ε₁ rises through zero with an ε₂ under 2, or under 5 if that zero is sharp. The strongest peak of energy loss can lie far higher. Over 8 eV ε₁ often grazes zero, so the plasmon can be many eV wide, and another zero could have counted. Its energy hasn't been tested against measurement."], "structure": {"cell": {"a": 4.009, "c": 16.053}, "sites": [["Hf", "1a", 0, 0, 0], ["Hf", "2g", 0, 0, 0.2497], ["Zr", "1b", 0, 0, 0.5], ["Pt", "1c", 0.5, 0.5, 0], ["Pt", "1d", 0.5, 0.5, 0.5], ["Pt", "2h", 0.5, 0.5, 0.2494], ["Pt", "4i", 0, 0.5, 0.1247], ["Pt", "4i", 0, 0.5, 0.3742]], "relaxed_in": "r²SCAN", "starting_structure": "a calculated one from the Alexandria database"}, "values": {"unscreened_plasma_energy_of_free_electrons_eV": 2.19, "least_unscreened_plasma_energy_over_polarisations_eV": 2.01, "polarisation_of_plasmon_and_onset": "across c", "lowest_plasmon_eV": 13.36, "interband_onset_eV": 0.76, "reflectance_percent": {"450 nm": 58, "550 nm": 53, "633 nm": 62, "650 nm": 63}, "permittivity_at_633_nm": {"ε1": 12, "ε2": 43}, "dip_in_reflectance": {"wavelength_nm": 530, "reflectance_percent": 52}, "interband_ε2": {"0.5 eV": 0.64, "0.75 eV": 1.0, "1 eV": 5.6, "1.25 eV": 15, "1.5 eV": 25, "2 eV": 39, "3 eV": 31, "5 eV": 10}, "colour_CIELAB": {"L*": 79, "a*": 6, "b*": -3, "C*": 7}, "sunlight_absorbed_by_an_opaque_piece_percent": 44, "daylight_through_a_10_nm_film_percent": 15, "width_of_hyperbolic_range_eV": 0.0, "absorption_of_a_small_sphere_in_water_um2_per_um3": {"400 to 700 nm": 6.7, "700 to 1350 nm": 1.2}, "mean_interband_ε2_from_800_to_2500_nm": 9.1}, "ground_state": {"method": "r²SCAN", "program": "dft", "energy_above_hull_meV_per_atom": 7, "magnetic_order": "none"}, "notes_on_the_results": {"notes": ["The free electrons' plasma energy is 2.19 eV (2.3 across c and 2.0 along c). The plasmon is given for light polarised across c, where the crystal conducts best. That polarisation's ε₁ first rises through zero at 0.39 eV, but with an ε₂ of 8.6 that is too damped to count as a plasmon. The lowest zero that is sharp, or has little loss, is the plasmon at 13.36 eV.", "Up to 8 eV, the mean ε₂ of the transitions between bands has local peaks of 47 at 1.9 eV and 35 at 2.8 eV. For light polarised across c, the ε₂ of the transitions between bands first reaches 1 at 0.76 eV. A clear window, in which it stays under 1 just above the plasmon, is looked for only where the plasmon lies under 5 eV.", "The absorption of a small sphere of it in water has no strong, clear peak between 0.5 and 5 eV, but rises to 47 μm² per μm³ by 5 eV. The sphere's plasmon needs ε₁ near −3.5 and a small ε₂.", "From 3.13 eV to 3.23 eV, ε₁ is negative for one polarisation and positive for another. But to count as hyperbolic it has to be larger in size than ε₂ in both, and no such range is 0.05 eV wide. Within that stretch it comes nearest at 3.18 eV, where ε is 0.59 + 28i across c and −0.55 + 28i along c."]}, "run_times": {"this_property": ["r²SCAN single point with independent-particle optics (16 atoms, 256 k-points, 128-point k-mesh for the optics, 313 bands, k·p interpolation between the k-points): 4.8 min on 4 vCPUs (Intel Xeon)."]}}